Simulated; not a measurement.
{"formula": "K4BiH", "space_group": "Cmcm", "property": "refractive index and optical absorption", "method": {"name": "r²SCAN with spin–orbit coupling, by independent particles, with the shift that would give HSE06's gap without the coupling, and without excitons, local fields or phonons", "program": "dft", "known_error": "In our tests it missed 15 measured gaps of compounds of Tl, Pb or Bi by 0.4 eV on average, mostly too low, and eight refractive indices were 4% too high."}, "notes": ["Each transition is smeared by 0.1 eV, which limits how well an onset is placed.", "The remaining notes are on the crystal's structure and ground state.", "Without spin–orbit coupling, the gap in r²SCAN+rVV10 of a compound of Pb, Bi or Po can be far wider than the real one, as it is in PbTe and Bi₂Te₃.", "With spin–orbit coupling a gap in r²SCAN+rVV10 is usually too narrow, so it needn't be nearer the real one than the gap without."], "structure": {"cell": {"a": 5.888, "b": 18.529, "c": 7.576}, "sites": [["K", "4a", 0, 0, 0], ["K", "4c", 0, 0.425, 0.25], ["K", "8f", 0, 0.1919, 0.0053], ["Bi", "4c", 0, 0.6268, 0.25], ["H", "4c", 0, 0.9039, 0.25]], "relaxed_in": "r²SCAN+rVV10", "starting_structure": "a calculated one from the Alexandria database"}, "values": {"refractive_index_at_long_wavelengths": 2.57, "electronic_permittivity": 6.63, "refractive_index_at_589_nm": 2.41, "refractive_index_at_589_nm_by_polarisation": {"along a": 2.44, "along b": 2.62, "along c": 2.21}, "birefringence_at_long_wavelengths": 0.124, "birefringence_at_589_nm": 0.41, "abbe_number": null, "onset_of_direct_absorption_at_1_per_μm_eV": 1.19, "onset_above_band_gap_eV": 0.04, "onset_of_direct_absorption_at_10_per_μm_eV": 1.45, "direct_absorption_at_589_nm_per_μm": 28, "efficiency_of_an_ideal_solar_cell_0.5_μm_thick_by_direct_absorption_percent": 32.1}, "ground_state": {"method": "r²SCAN+rVV10", "program": "dft", "energy_above_hull_meV_per_atom": 17, "magnetic_order": "none"}, "notes_on_the_results": {"notes": ["Every transition is moved up by 0.12 eV, which without the coupling would make the least direct gap 1.45 eV, as in HSE06. The coupling narrows r²SCAN's least direct gap by 0.30 eV, to 1.03 eV, which the shift makes 1.15 eV. The band gap is taken as 1.15 eV too, since the change in r²SCAN's would leave the one in HSE06 at 1.16 eV, above that direct gap.", "The polarisations' onsets lie close together: their spread, from where one reaches 1 per μm to where all do, is 0.02 eV.", "Up to 8 eV, the mean ε₂, smoothed by 0.1 eV, has peaks of 6.7 at 1.9 eV and 6.6 at 3.1 eV.", "Light of 589 nm lies above the direct gap, so the index there is the real part of a complex one, which we haven't tested and which can change fast with the wavelength. The mean index doesn't rise from 656 nm to 486, where it is 2.79 and 2.42, so it has no Abbe number.", "Sunlight (AM1.5G) offers 42.2 mA/cm² above the band gap of 1.15 eV, of which a film 500 nm thick on a mirror, with no reflection at its front, absorbs 40.5. With only the radiative loss of a perfect absorber with that gap, a film's efficiency would be 32.1%.", "Without the coupling, by the same functional and shift, absorption would reach 1 per μm at 1.54 eV, which is 0.14 eV above its band gap of 1.40 eV; at 589 nm the absorption would be 33 per μm and the index 2.89; a film's efficiency would be 28.7%."]}, "run_times": {"this_property": ["r²SCAN single point, 2 runs (12 atoms): 7 s (24 k-points) and 10 s (120 k-points) on 4 vCPUs (AMD EPYC).", "r²SCAN single point with band energies (12 atoms, 24 k-points, bands at 49 k-points): 9 s on 16 vCPUs (Intel Xeon).", "r²SCAN single point with band energies, 3 runs (12 atoms, 24 k-points): from 18 s (bands at 6 k-points) to 21 s (bands at 22 k-points) on 4 vCPUs (Intel Xeon), summing to 59 s.", "HSE06 single point with band energies (12 atoms, 48 k-points, bands at 5 k-points): 21 s on 32 vCPUs (Intel Xeon).", "r²SCAN+SOC single point with band energies (12 atoms, 24 k-points, with a search for the band edges over many further k-points): 19 s on 16 vCPUs (Intel Xeon).", "r²SCAN+SOC single point with independent-particle optics (12 atoms, 48 k-points, 1,296-point k-mesh for the optics, 246 bands): 12 min on 16 vCPUs (Intel Xeon).", "r²SCAN single point with independent-particle optics (12 atoms, 48 k-points, 1,296-point k-mesh for the optics, 123 bands): 38 s on 16 vCPUs (Intel Xeon).", "r²SCAN single point with independent-particle optics (12 atoms, 48 k-points, 123 bands, k·p interpolation between the k-points): 86 s on 4 vCPUs (Intel Xeon).", "Together these used 3.8 vCPU-hours."]}}